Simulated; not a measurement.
{"formula": "RbBaPS4", "space_group": "Pnma", "property": "electric field gradients and quadrupole couplings", "method": {"name": "r²SCAN+rVV10", "program": "dft", "known_error": "In our tests on 74 crystals, 83 quadrupole couplings of various elements lay typically 10% from the measured ones, and within 25% four times in five, though small ones can be far off."}, "notes": ["The gradients are for atoms at rest. Vzz is the tensor's principal value of largest size. A coupling is the size of eQVzz/h, for the isotope's tabulated quadrupole moment Q (Stone, IAEA, INDC(NDS)-0833, 2021). A site's number counts its element's sites in the structure's order.", "The remaining notes are on the crystal's structure and ground state.", "The gap in r²SCAN+rVV10 is typically 20 to 30% too narrow, by our tests."], "structure": {"cell": {"a": 11.433, "b": 6.711, "c": 10.051}, "sites": [["Rb", "4c", 0.0853, 0.25, 0.1558], ["Ba", "4c", 0.1496, 0.25, 0.6041], ["P", "4c", 0.3153, 0.25, 0.892], ["S", "4c", 0.4095, 0.25, 0.0658], ["S", "4c", 0.4202, 0.25, 0.7266], ["S", "8d", 0.213, 0.0018, 0.8831]], "relaxed_in": "r²SCAN+rVV10", "starting_structure": "a calculated one from the Materials Project"}, "values": {"sites": {"Rb": {"Vzz_1e21_V_per_m2": -3.35, "asymmetry": 0.67, "Vzz_axis": "along b", "isotope": "87Rb", "quadrupole_coupling_size_MHz": 10.8, "highest_NQR_line_MHz": 5.79}, "Ba": {"Vzz_1e21_V_per_m2": -6.23, "asymmetry": 0.44, "isotope": "137Ba", "quadrupole_coupling_size_MHz": 35.5, "highest_NQR_line_MHz": 18.3}, "P": {"Vzz_1e21_V_per_m2": 0.5, "asymmetry": 0.37}, "S1": {"Vzz_1e21_V_per_m2": 17.8, "asymmetry": 0.05, "isotope": "33S", "quadrupole_coupling_size_MHz": 29.9, "highest_NQR_line_MHz": 14.9}, "S2": {"Vzz_1e21_V_per_m2": 18.6, "asymmetry": 0.17, "isotope": "33S", "quadrupole_coupling_size_MHz": 31.1, "highest_NQR_line_MHz": 15.6}, "S3": {"Vzz_1e21_V_per_m2": 17.9, "asymmetry": 0.13, "isotope": "33S", "quadrupole_coupling_size_MHz": 30.1, "highest_NQR_line_MHz": 15.1}}}, "ground_state": {"method": "r²SCAN+rVV10", "program": "dft", "energy_above_hull_meV_per_atom": 0, "magnetic_order": "none"}, "run_times": {"this_property": ["r²SCAN+rVV10 single point with electric field gradients (28 atoms, 54 k-points): 17 s on 16 vCPUs (AMD EPYC)."]}}